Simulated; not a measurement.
{"formula": "CuCo2O4", "space_group": "I4_1/amd", "property": "altermagnetism and spin splitting", "method": {"name": "r²SCAN+U (U = 3 eV on Cu and 2.3 eV on Co)", "program": "dft", "known_error": "Its classing of a given order agreed with a second analysis for all 137 antiferromagnets in our tests, so it is as sure as the calculated order and structure."}, "notes": ["These values belong to the calculated collinear order, which may well not be the real one, and another order would have others.", "The remaining notes are on the crystal's structure and ground state.", "A non-collinear magnetic order, of which none was calculated, may be lower.", "In our tests on ten oxides and oxychlorides of divalent Cu, the gap in r²SCAN with a U missed measured ones by 0.4 eV on average, and was from 1.0 too narrow to 0.4 too wide.", "r²SCAN+U can choose the wrong magnetic order, or give one to a crystal that really has none.", "Where Cu is beyond divalent, the gap and the moments can be false: r²SCAN with a U gave both to LaCuO₃, whose films are paramagnetic metals (Wang et al., arXiv:2504.07369, 2025).", "With a U, an order of the d orbitals can distort a crystal far more than it really does."], "values": {"is_altermagnet": false, "largest_spin_moment_within_a_sphere_μB": 0.67}, "structure": {"origin_choice": 2, "cell": {"a": 5.869, "c": 7.495}, "sites": [["Cu", "4a", 0, 0.75, 0.125], ["Co", "8d", 0, 0, 0.5], ["O", "16h", 0, 0.0407, 0.2478]], "relaxed_in": "r²SCAN+U (U = 3 eV on Cu and 2.3 eV on Co)", "starting_structure": "a calculated one from the Open Quantum Materials Database"}, "ground_state": {"method": "r²SCAN+U", "program": "dft", "energy_above_hull_meV_per_atom": 2, "magnetic_order": "antiferromagnetic"}, "notes_on_the_results": {"notes": ["In the calculated order, spins are opposed in 3/4 of the Cu–Cu pairs at 3.48 Å. The real crystal's pattern can be another.", "It isn't an altermagnet, since a translation takes one spin's atoms to the other's, which makes the two spins' bands the same at every k-point. None of the orders that were searched is one.", "The remaining notes are on the crystal's structure and ground state.", "The crystal's relaxation began in space group Fd-3m with 14 atoms in the primitive cell, and didn't keep that symmetry."]}}